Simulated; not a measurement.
{"formula": "YInO3", "space_group": "P6_3cm", "property": "point defect", "of": {"defect": "O vacancy", "site": ["O", "6c", 0.3059, 0, 0.0991]}, "method": {"name": "HSE06 supercell at one k-point, with the atoms relaxed from where r²SCAN left them after a search in PBEsol, and corrected for its size, with r²SCAN's changes of energy in a larger supercell of 210 atoms", "program": "VASP 6.6.1, with our DFT code for the band gap and the permittivities, and pydefect 0.10.1 for the correction", "known_error": "Seven anion vacancies' levels were 0.5 eV from measured ones on average; those tests had no larger supercell and no relaxation in the hybrid."}, "notes": ["An element's sites are numbered in the order in which the structure lists them.", "The remaining notes are on the crystal's structure and ground state.", "The gap in r²SCAN is typically 20 to 30% too narrow, by our tests."], "caution": "Some of these results are doubtful; see the notes after them.", "values": {"host_band_gap_eV": 3.59, "stable_charges": [2, 1, 0], "further_charges_may_be_stable": true, "transition_levels": [{"charges": "+2/+1", "above_valence_band_eV": 2.86, "below_conduction_band_eV": 0.73}, {"charges": "+1/0", "above_valence_band_eV": 2.9, "below_conduction_band_eV": 0.69}], "capture_of_a_carrier": {"charge_before": 1, "captures": "hole", "zero_phonon_line_eV": 2.86, "relaxation_energy_eV": 1.06, "mean_phonon_energy_meV": 50, "huang_rhys_factor": 21.4, "classical_barrier_to_nonradiative_capture_eV": 0.76, "emission_peak_if_radiative_eV": 1.8, "emission_width_at_300_K_eV": 0.63}}, "structure": {"cell": {"a": 6.288, "c": 12.27}, "sites": [["Y", "2a", 0, 0, 0], ["Y", "4b", "1/3", "2/3", 0.0356], ["In", "6c", 0.3334, 0, 0.2702], ["O", "2a", 0, 0, 0.3022], ["O", "4b", "1/3", "2/3", 0.2422], ["O", "6c", 0.3059, 0, 0.0991], ["O", "6c", 0.3622, 0, 0.4397]], "relaxed_in": "r²SCAN", "starting_structure": "a measured one from the Crystallography Open Database"}, "ground_state": {"method": "r²SCAN", "program": "our DFT code", "energy_above_hull_meV_per_atom": 4, "magnetic_order": "none"}, "notes_on_the_results": {"notes": ["Charges from +2 to 0 were calculated, in a supercell of 90 atoms whose images lie 10.9 Å apart. There, at one mean-value k-point, away from Γ, VASP relaxed 18 defect structures with PBEsol, and then, with r²SCAN, the best at each charge that the defect held. A relaxation stops, often at its first step in the second functional, once it is predicted to gain under 4 meV more in the first or 8 meV in the second, and that gain is counted. One that runs out of steps may have up to 50 meV left. The size correction (after Kumagai and Oba) uses a static permittivity of 12.5 to 12.7 by axis. Each of three sites of O had its own search through the charges. The numbers here are for the site O3, on which the defect costs least in r²SCAN, to within 0.1 eV, in mid-gap. Of the four sites that O has, only three were calculated.", "VASP then relaxed the perfect cell and three of the defect's structures in HSE06, on the same lattice. The perfect cell's atoms moved by up to 0.01 Å, which gained 0.01 eV, and the defect's structures were given the same moves beforehand. The valence-band top is the perfect cell's highest level, moved by r²SCAN's step from its k-point to the true top. The gap of 3.59 eV is HSE06's by our DFT code on r²SCAN's structure, plus the 0.02 eV by which relaxing widened it at the cell's k-point.", "With r²SCAN, VASP also relaxed the states that are stable or nearly so in a larger supercell, of 210 atoms whose images lie 13.8 Å apart, and corrected them likewise. That changed their energies by −0.07 eV at +2, −0.03 eV at +1 and −0.01 eV at 0. HSE06 wasn't run in that cell, and its energies at those charges are given the same changes.", "As the Fermi level rises through the gap, the defect's charge seems to go from +2 to +1, then 0. (+2/+1) lies 2.86 eV above the valence-band top and 0.73 eV below the conduction-band bottom. (+1/0) lies 2.90 eV above the valence-band top and 0.69 eV below the conduction-band bottom. No negative state was found to be stable in the gap.", "Counting from the valence-band top, the study from r²SCAN's energies, in HSE06's gap of 3.57 eV on r²SCAN's structure, has (+2/+1) at 2.78 eV; (+1/0) at 2.86 eV.", "At a charge of +2, its nearest In (at first 2.10 Å away) moves about 0.25 Å outwards, and its 3 nearest Y (at first 2.28 to 2.32 Å away) move about 0.2 Å outwards. At a charge of +1, with one unpaired electron and 38% of the atoms' spin on one In and one O, its nearest In (at first 2.10 Å away) moves by under 0.05 Å on average, and its 3 nearest Y (at first 2.28 to 2.32 Å away) move about 0.15 Å outwards. At a charge of 0, its nearest In (at first 2.10 Å away) moves about 0.25 Å inwards, and its 3 nearest Y (at first 2.28 to 2.32 Å away) move about 0.1 Å outwards.", "The defect's own relaxation in HSE06 gained 0.02 eV at +2, 0.01 eV at +1 and 0.02 eV at 0.", "At a charge of +1 the defect can capture a hole from the valence-band top, which frees 2.86 eV. The atoms then move, by 3.4 amu^½ Å in mass-weighted distance, and give 1.06 eV to phonons, so the emission peaks at 1.80 eV. Of that relaxation, 0.29 eV is the correction for the cell's size, mostly for the ions' polarisation beyond it. The motion and its forces are only those within the cell. By the forces that set off that motion, the phonons' mean energy is 50 meV, and so the Huang–Rhys factor is 21. That makes the band 0.54 eV wide at half its height in the cold, and 0.63 eV at 300 K. The two states' parabolas cross 0.76 eV up, which is the classical barrier to capture without light. Any error in HSE06's gap passes into these energies. Stiff modes rule the phonons' mean energy, so the Huang–Rhys factor is a lower bound. In our one test, HSE06 put the emission of C in GaN 0.6 eV too low.", "No run was made at a negative charge, since the search stops where PBEsol shows no level of the defect's own for more electrons, so such a state isn't ruled out.", "The levels on the other sites are only for information, and are from r²SCAN's energies in the first supercell, counted from HSE06's valence-band top. On O4 it costs 0.14 eV more in mid-gap, and has (+2/+1) at 2.57 eV; (+1/0) at 2.62 eV. On O2 it costs 0.64 eV more in mid-gap, and has (+2/+1) at 1.95 eV; (+1/0) at 2.03 eV. Another site is within 0.1 eV of the cheapest somewhere in the gap, and its donor and deepest levels may differ from the reported site's by over 0.25 eV, so the real crystal may have both sites' levels.", "The study in r²SCAN has these doubts, which the hybrid hasn't tested. A separate search, for the crystal's neutral vacancies, which our DFT code relaxed from a learned potential's guesses, found this defect lower without the larger supercell, with a formation energy at the valence-band top of 0.84 eV at a charge of 0, though perhaps on another site. So a stable charge or a level may be missing or wrong here.", "The charge +1 is stable by only 0.02 eV, which is within this method's error, so it may not be stable at all. HSE06 often makes so wide a gap too narrow, by a few tenths of an eV or, in the widest, by over 2 eV, so levels may lie further from one edge or both than is given, and one just inside the true gap may be missed.", "The remaining notes are on the crystal's structure and ground state.", "Learned potentials relaxed some other structures of this formula and put them higher, and DFT didn't calculate them, so one may still be lower."]}, "run_times": {"this_property": ["Our DFT code, r²SCAN single point (30 atoms, 32 k-points): 22 s on 4 vCPUs (Intel Xeon 6975P-C).", "Our DFT code, HSE06 single point with band energies (30 atoms, 32 k-points, bands at 3 k-points): 97 s on 16 vCPUs (AMD EPYC).", "Our DFT code, r²SCAN single point with band energies (30 atoms, 75 k-points, bands at 4 k-points): 42 s on 4 vCPUs (Intel Xeon Platinum 8488C).", "Our DFT code, r²SCAN DFPT Γ-point phonons, permittivity and Born charges with their ground state (30 atoms, 75 k-points, further k-points of its own for the field's response): 14 min on 4 vCPUs (Intel Xeon Platinum 8375C).", "pydefect, finite-size charge corrections, 24 runs: 2 to 3 s each on 4 vCPUs (AMD EPYC), summing to 56 s.", "Its runs, timed or not, include those on the perfect crystal, and the semilocal search for the defect's structures."]}}